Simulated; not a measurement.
{"formula": "Sc2Bi", "space_group": "I4/mmm", "property": "electric field gradients and quadrupole couplings", "method": {"name": "r²SCAN", "program": "dft", "known_error": "In our tests on 74 crystals, none a known magnet or with a U, 83 quadrupole couplings lay typically 10% from the measured ones, but small ones can be far off, and in four salts with nearly degenerate d orbitals Fe's Mössbauer splittings were mostly 1.6 to 3 times too large."}, "notes": ["The gradients are for atoms at rest. Vzz is the tensor's principal value of largest size. A coupling is the size of eQVzz/h, for the isotope's tabulated quadrupole moment Q (Stone, IAEA, INDC(NDS)-0833, 2021, and for Bi arXiv:2503.19488). A site's number counts its element's sites in the structure's order. The gradients are calculated with harder PAW data than usual, which can change the gradients at elements other than Bi by about a tenth.", "Spin–orbit coupling is left out, which can move the gradients at and beside Bi. In our tests it moved some heavy elements' by next to nothing, and Bi's in Bi₂Se₃ by over half.", "The gradients are those of the magnetic state, whose order, uneven filling of the orbitals or slight distortion can give a site a gradient or an asymmetry that the structure's symmetry forbids. Where it makes a site's atoms differ, the largest is given. An NQR line leaves out the hyperfine field of that order, which would split it.", "The remaining notes are on the crystal's structure and ground state.", "r²SCAN can give a metal moments that are too large, or that the real one lacks, and can choose the wrong order."], "caution": "Some of these results are doubtful; see the notes after them.", "values": {"sites": {"Sc1": {"Vzz_1e21_V_per_m2": -3.12, "asymmetry": 0.08, "isotope": "45Sc", "quadrupole_coupling_size_MHz": 16.6, "highest_NQR_line_MHz": 3.55}, "Sc2": {"Vzz_1e21_V_per_m2": -3.08, "asymmetry": 0.0, "isotope": "45Sc", "quadrupole_coupling_size_MHz": 16.4, "highest_NQR_line_MHz": 3.51}, "Bi": {"Vzz_1e21_V_per_m2": -2.41, "asymmetry": 0.0, "Vzz_axis": "along c (towards a neighbouring Sc)", "isotope": "209Bi", "quadrupole_coupling_size_MHz": 24.6, "highest_NQR_line_MHz": 4.1}}}, "structure": {"cell": {"a": 4.334, "c": 15.874}, "sites": [["Sc", "4c", 0, 0.5, 0], ["Sc", "4e", 0, 0, 0.1703], ["Bi", "4e", 0, 0, 0.3593]], "relaxed_in": "r²SCAN", "starting_structure": "a calculated one from the Open Quantum Materials Database"}, "ground_state": {"method": "r²SCAN", "program": "dft", "energy_above_hull_meV_per_atom": 29, "magnetic_order": "ferromagnetic"}, "notes_on_the_results": {"notes": ["By Löwdin's projections, Bi's p orbital along the axis of Vzz holds 1.38 electrons, and the two across it 1.36 each on average. These counts move charge from anions to cations, so they compare only between sites with like neighbours, and to about 0.03 electron. In our tests an imbalance of under 0.2 electron followed the gradient poorly.", "At Sc1 and Sc2, a coarser mesh of k-points may change the gradient by up to a quarter, or by 0.04 × 10²¹ V/m² where it is small.", "The remaining notes are on the crystal's structure and ground state.", "The crystal lies 29 meV per atom above another structure of this formula, one built by analogy with a form of Sc₂Sb, in space group P4/nmm."]}, "run_times": {"this_property": ["r²SCAN single point with electric field gradients, 2 runs (6 atoms, spin-polarised, 800 eV cutoff): 67 s (1,600 k-points) and 1.8 min (2,700 k-points) on 16 vCPUs (Intel Xeon).", "r²SCAN single point (6 atoms, 576 k-points, spin-polarised): 87 s on 4 vCPUs (Intel Xeon).", "Together these used 52 vCPU-minutes."]}}